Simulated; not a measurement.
{"formula": "KBaB5O9", "space_group": "P2_1/c", "property": "relaxed structure and ground state", "method": {"name": "r²SCAN0", "program": "dft", "in_general": "The crystal is relaxed with density functional theory in a plane-wave PAW code, using r²SCAN0, a hybrid of r²SCAN with a quarter of exact exchange, with spin. DFT starts from a learned potential's guess (PET-MAD or PET-OMat) where that lies near the starting structure, and from the starting structure too where the guess goes far. A few collinear magnetic orders are tried wherever a moment survives, and the relaxation keeps the starting symmetry unless such an order lowers it. All this is at 0 K, for perfectly ordered crystals, without zero-point energy, spin–orbit coupling, a Hubbard U or long-range dispersion forces. Here r²SCAN relaxes each crystal first and searches its magnetic orders. r²SCAN0 then relaxes it again on a coarser k-mesh, and its energy is corrected to the usual mesh by the change that r²SCAN shows between the two. In HSE06, where we tested it, that leaves an error of about 2 meV per atom in an insulator, and up to 20 in a metal. Where both functionals give a crystal no moments and a gap of over 0.15 eV, and r²SCAN shows that the coarser mesh displaces its structure, that is corrected in the same way."}, "values": {"volume_Å3_per_atom": 12.33, "density_g_per_cm3": 3.15, "formation_energy_eV_per_atom": -2.789, "band_gap_eV": 7.81, "least_direct_gap_eV": 7.83, "magnetic_order": "none"}, "structure": {"cell": {"a": 6.661, "b": 14.465, "c": 8.459, "beta": 104.56}, "sites": [["K", "4e", 0.0327, 0.0853, 0.3392], ["Ba", "4e", 0.4086, 0.7278, 0.4462], ["B", "4e", 0.0452, 0.1543, 0.8577], ["B", "4e", 0.0844, 0.2439, 0.6163], ["B", "4e", 0.2972, 0.5622, 0.73], ["B", "4e", 0.3309, 0.1157, 0.7274], ["B", "4e", 0.4203, 0.5476, 0.1747], ["O", "4e", 0.0078, 0.1858, 0.0128], ["O", "4e", 0.0147, 0.7306, 0.7629], ["O", "4e", 0.092, 0.5753, 0.6979], ["O", "4e", 0.245, 0.1887, 0.6026], ["O", "4e", 0.2588, 0.1306, 0.8713], ["O", "4e", 0.2832, 0.0257, 0.653], ["O", "4e", 0.3617, 0.6351, 0.1512], ["O", "4e", 0.3692, 0.0257, 0.2701], ["O", "4e", 0.4379, 0.6314, 0.7285]], "relaxed_in": "r²SCAN0", "starting_structure": "a measured one from the Crystallography Open Database", "before_relaxation": {"space_group": "P2_1/c", "cell": {"a": 6.668, "b": 14.511, "c": 8.419, "beta": 105.09}, "sites": [["K", "4e", 0.0321, 0.0855, 0.3367], ["Ba", "4e", 0.4094, 0.7298, 0.4426], ["B", "4e", 0.044, 0.1542, 0.8642], ["B", "4e", 0.084, 0.2439, 0.6209], ["B", "4e", 0.295, 0.5611, 0.7278], ["B", "4e", 0.335, 0.1143, 0.7321], ["B", "4e", 0.42, 0.5474, 0.1748], ["O", "4e", 0.0111, 0.1848, 0.0195], ["O", "4e", 0.0153, 0.7304, 0.7581], ["O", "4e", 0.0897, 0.5746, 0.6933], ["O", "4e", 0.2464, 0.1877, 0.6057], ["O", "4e", 0.2609, 0.1304, 0.878], ["O", "4e", 0.2828, 0.0259, 0.6571], ["O", "4e", 0.362, 0.6354, 0.1487], ["O", "4e", 0.3672, 0.0254, 0.271], ["O", "4e", 0.4356, 0.6317, 0.7207]]}}, "measured": ["Measured at an unlisted temperature: a = 6.668 Å, b = 14.511 Å, c = 8.419 Å and β = 105.09° (Mutailipu et al., Inorganic Chemistry, 2016; COD 4348978). The relaxed volume is 0.3% larger. In the measured cell, the relaxed fractional coordinates put every atom within 0.07 Å of its measured place."], "notes_on_the_results": {"notes": ["Relaxed KBaB₅O₉: space group P2_1/c, 64 atoms in the primitive cell, 12.33 Å³ per atom, 3.15 g/cm³", "Neighbours: K has 8 O at 2.60 to 3.09 Å [1 more O at 3.64 Å]. Ba has 8 O at 2.70 to 2.94 Å [distorted BaO₈ hexagonal bipyramid]. B1 and B4 have 4 O at 1.43 to 1.51 Å. B2, B3 and B5 have 3 O at 1.32 to 1.40 Å. O1, O2 and O4 have 2 B at 1.35 to 1.50 Å (121 to 134° apart), 1 Ba at 2.73 to 2.94 Å and 1 K at 2.76 to 3.09 Å. O3 and O8 have 2 B at 1.34 to 1.46 Å (124 to 134° apart) and 1 K at 2.60 to 2.69 Å. O5 has 2 B at 1.43 and 1.44 Å (120° apart) and 1 Ba at 2.75 Å. O6 has 2 B at 1.38 and 1.45 Å (125° apart) and 2 K at 2.66 and 2.89 Å. O7 has 1 B at 1.32 Å, 2 Ba at 2.70 and 2.78 Å and 1 K at 2.75 Å. O9 has 2 B at 1.37 and 1.51 Å (123° apart) and 2 Ba at 2.73 and 2.79 Å. The shortest K–B distance is 3.04 Å, Ba–B 3.22 Å, K–K 3.78 Å and K–Ba 3.89 Å.", "Formation energy: −2.789 eV per atom, from bcc K (space group Im-3m), bcc Ba (space group Im-3m), α-rhombohedral B (space group R-3m) and O₂ molecules.", "Magnetism: no moments.", "r²SCAN had relaxed the crystal to 12.46 Å³ per atom.", "Band gap (r²SCAN0): 7.81 eV, indirect, from a point near k = (0.25, 0.5, −0.25) to Γ. The least direct gap is 7.83 eV, at Γ. On this structure r²SCAN's gap is 5.63 eV, from a point near k = (0.24, 0, 0.13) to Γ, and its least direct gap is 5.65 eV. Here k is in the reciprocal axes of the conventional cell."]}, "run_times": {"this_calculation": ["The learned potential PET-MAD, first guess at the structure, which DFT may not use (64 atoms): 30 s on 4 vCPUs (AMD EPYC).", "r²SCAN single point, 3 runs (64 atoms): from 21 s to 81 s (both of those: 48 k-points) on 16 vCPUs, summing to 2.8 min.", "r²SCAN single point (64 atoms, 6 k-points): 14 s on 4 vCPUs (AMD EPYC).", "r²SCAN relaxation (64 atoms, 12 k-points, 7 steps): 27 s on 16 vCPUs (AMD EPYC).", "r²SCAN0 relaxation (64 atoms, 6 k-points, 6 steps): 57 s on 32 vCPUs (AMD EPYC).", "r²SCAN single point with band energies, 2 runs (64 atoms, 12 k-points): 63 s (bands at 81 k-points) and 66 s (bands at 21 k-points) on 16 vCPUs (Intel Xeon).", "r²SCAN0 single point with band energies (64 atoms, 8 k-points, bands at 1 k-point): 65 s on 32 vCPUs (AMD EPYC).", "Together these used 2.6 vCPU-hours."]}}